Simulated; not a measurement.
{"formula": "Ca2CuZn2P3", "space_group": "P6_3/mmc", "property": "vacancy", "of": {"defect": "Zn vacancy", "charge": 0}, "method": {"name": "r²SCAN supercell, relaxed in a fixed cell", "program": "dft", "known_error": "In 25 pure metals the vacancy's energy was 0.3 eV from the measured one on average and up to 1.1 eV off, and five vacancies other than O's in compounds with a gap were 0.2 to 1.1 eV too low; no alloy or metallic compound was checked, and of magnetic compounds only two oxides, whose O vacancies were 0.3 and 0.9 eV too high."}, "notes": ["It is in a supercell of 112 atoms that repeats every 10.6 Å.", "In the compound the chemical potential of Zn is at most its element's, and wherever it is lower, the vacancy costs less by as much.", "This functional tends to spread holes that may really be localised, with a distortion and a deep level, and no starting structure was made to localise a single one.", "Only the neutral defect was calculated, though in a crystal with a gap a charged one may cost less."], "caution": "Some of these results are doubtful; see the notes after them.", "values": {"formation_energy_with_its_atom_put_in_its_element_eV": 0.79, "the_same_with_no_atom_moved_eV": 1.48, "element_as": "hcp Zn (space group P6_3/mmc)", "change_of_net_moment_muB": 0.0}, "structure": {"cell": {"a": 4.015, "c": 21.465}, "sites": [["Ca", "4e", 0, 0, 0.1586], ["Cu", "2c", "1/3", "2/3", 0.25], ["Zn", "4f", "1/3", "2/3", 0.5424], ["P", "2d", "1/3", "2/3", 0.75], ["P", "4f", "1/3", "2/3", 0.0749]], "relaxed_in": "r²SCAN", "starting_structure": "a measured one from the Crystallography Open Database"}, "ground_state": {"method": "r²SCAN", "program": "dft", "energy_above_hull_meV_per_atom": 0, "magnetic_order": "none"}, "notes_on_the_results": {"notes": ["Relaxing moves the nearest atoms: 4 P by 0.05 Å outwards on average.", "The crystal's gap in r²SCAN is 0.43 eV, and the vacancy leaves 2.0 holes in the valence band or near it. Electrons or holes crowd the band of so small a cell, and an estimate of that, 0.54 eV, has been taken off the energy. Even so, the vacancy's energy can lie 0.5 eV from a lone one's.", "A learned potential (PET-OMat) gave DFT its first guess, and found no other low minimum by pushing the atoms around this vacancy. Two further starting structures for DFT had a new bond between two of the vacancy's anions. Those gave no clearly lower form.", "The remaining notes are on the crystal's structure and ground state.", "In r²SCAN, a gap as narrow as this crystal's is often half the real one, or less."]}, "run_times": {"this_property": ["The learned potential PET-OMat, relaxations of a supercell with a vacancy (111 atoms, 1 defect position): 43 s on 16 vCPUs (AMD EPYC).", "r²SCAN relaxation in a fixed cell, 4 runs (9 k-points): from 2.2 min (112 atoms, 5 steps) to 4.0 min (111 atoms, 9 steps) on 16 vCPUs (AMD EPYC), summing to 12 min.", "r²SCAN single point, 9 runs: from 21 s (16 atoms, 168 k-points) to 3.7 min (111 atoms, 9 k-points, spin-polarised) on 16 vCPUs (AMD EPYC), summing to 22 min.", "r²SCAN single point (16 atoms, 63 k-points): 20 s on 4 vCPUs (AMD EPYC).", "Together these used 9.1 vCPU-hours.", "Its runs, timed or not, include those on the perfect crystal, but not any shared ones behind its element's energy."]}}